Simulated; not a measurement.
{"formula": "Ba2Sc2O5", "space_group": "Ima2", "property": "effective masses", "method": {"name": "r²SCAN without spin–orbit coupling or phonons, as the bare bands' conductivity masses, averaged over each edge's carriers at 300 K", "program": "The DFT code and BoltzTraP2 26.3.1", "known_error": "In our tests against HSE06 with spin–orbit coupling, r²SCAN's mean masses were 8% off for the electrons of 12 semiconductors and 13% off for the holes of nine, which were mostly too light."}, "notes": ["A carrier's mass is the harmonic mean over directions.", "The distance to the next band is the least at one k-point, among the states within 0.1 eV of the edge.", "Values are capped at 50 mₑ. A heavier mass is only rough, and the interpolation's noise can make it far too light.", "The remaining notes are on the crystal's structure and ground state.", "The gap in r²SCAN is typically 20 to 30% too narrow, by our tests."], "caution": "The crystal's structure or ground state is in some doubt; see the notes after the results.", "structure": {"cell": {"a": 16.311, "b": 6.064, "c": 5.935}, "sites": [["Ba", "8c", 0.109, 0.0136, 0], ["Sc", "4a", 0, 0, 0.497], ["Sc", "4b", 0.25, 0.5676, 0.0267], ["O", "4b", 0.25, 0.6573, 0.3466], ["O", "8c", 0.0076, 0.7469, 0.2489], ["O", "8c", 0.1372, 0.0493, 0.4856]], "relaxed_in": "r²SCAN", "starting_structure": "a calculated one from the Alexandria database"}, "values": {"electron_mass_mₑ": 0.82, "electron_masses_by_direction_mₑ": {"along c": 0.72, "along b": 0.89, "along a": 0.89}, "electron_density_of_states_mass_mₑ": 0.79, "effective_density_of_conduction_states_at_300_K_per_cm3": 1.8e+19, "conduction_bottom_at": "Γ", "distance_to_the_next_conduction_band_eV": 0.93, "hole_mass_mₑ": 1.3, "hole_masses_by_direction_mₑ": {"along c": 0.62, "along b": 1.4, "along a": "over 50"}, "hole_density_of_states_mass_mₑ": 2.2, "effective_density_of_valence_states_at_300_K_per_cm3": 8.2e+19, "valence_top_at": "Γ", "distance_to_the_next_valence_band_eV": 0.02}, "ground_state": {"method": "r²SCAN", "program": "dft", "energy_above_hull_meV_per_atom": 33, "magnetic_order": "none"}, "notes_on_the_results": {"notes": ["Holes, whose edge lies at Γ: 0.62 mₑ along c, 1.40 along b and 53 along a, with a harmonic mean of 1.28. Their density-of-states mass, with all bands and valleys, is 2.19 mₑ. At the edge's own wavevector, the next band lies 0.12 eV lower. Among the states within 0.1 eV of the edge, that vertical distance falls to about 0.02 eV.", "The remaining notes are on the crystal's structure and ground state.", "Another structure of this formula, one from the Materials Project in space group Pbam, lies 15 meV per atom below the crystal."]}, "run_times": {"this_property": ["r²SCAN single point with band energies, 5 runs (18 atoms, 32 k-points): from 14 s (bands at 40 k-points) to 53 s (bands at 320 k-points) on 16 vCPUs (AMD EPYC), summing to 3.0 min.", "BoltzTraP2, band interpolation and Boltzmann transport (18 atoms, 5 bands, 330 irreducible k-points): 4 s on 4 vCPUs (AMD EPYC).", "Together these used 49 vCPU-minutes."]}}